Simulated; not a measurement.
{"formula": "Rb3V(PO4)2", "space_group": "P-3m1", "property": "band gap", "method": {"name": "HSE06, without phonons or spin–orbit coupling", "program": "dft", "known_error": "In our tests on seven magnetic oxides of Ti or V, HSE06's gap was 0.9 to 2.2 eV wider than the measured one."}, "notes": ["Whether the gap is direct is judged in the zone of the magnetic cell, which is twice as large as the crystal's primitive cell and folds its bands.", "Excitations within a partly filled d shell can absorb light far below this gap.", "The remaining notes are on the crystal's structure and ground state.", "r²SCAN+U can choose the wrong magnetic order, or give one to a crystal that really has none."], "structure": {"cell": {"a": 5.432, "c": 8.023}, "sites": [["Rb", "1a", 0, 0, 0], ["Rb", "2d", "1/3", "2/3", 0.2381], ["V", "1b", 0, 0, 0.5], ["P", "2d", "1/3", "2/3", 0.705], ["O", "2d", "1/3", "2/3", 0.8947], ["O", "6i", 0.1775, 0.8225, 0.6434]], "relaxed_in": "r²SCAN+U (U = 1 eV on V)", "starting_structure": "a calculated one from the Alexandria database"}, "values": {"band_gap_eV": 3.08, "gap_type": "indirect", "least_direct_gap_eV": 3.19, "sizes_of_the_largest_moments_within_atomic_spheres_μB": {"V": 1.58}}, "ground_state": {"method": "r²SCAN+U", "program": "dft", "energy_above_hull_meV_per_atom": 0, "band_gap_eV": 1.44, "magnetic_order": "antiferromagnetic"}, "run_times": {"this_property": ["HSE06 single point with band energies (28 atoms, 30 k-points, bands at 7 k-points, spin-polarised): 4.3 min on 16 vCPUs (Intel Xeon)."]}}